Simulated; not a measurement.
{"formula": "BaGeAs2", "space_group": "I-42d", "property": "band gap under pressure", "method": {"name": "r²SCAN+rVV10, from cells of slightly less and more volume with the shape and atoms relaxed, at 0 K", "program": "dft", "known_error": "In our tests of r²SCAN on nine mostly stiff crystals without moments, the gap's dE/d ln V was on average 1.0 eV from the measured one and its dE/dP 7 meV per GPa, though a soft crystal's error per GPa can be many times that."}, "caution": "The crystal's structure or ground state is in some doubt; see the notes after the results.", "values": {"gap_slope_with_pressure_meV_per_GPa": -47.1, "gap_slope_with_log_volume_eV": 1.98, "least_direct_gap_slope_with_log_volume_eV": 5.16, "hydrostatic_bulk_modulus_GPa": 42.1}, "structure": {"cell": {"a": 7.458, "c": 8.034}, "sites": [["Ba", "4a", 0, 0, 0], ["Ge", "4b", 0, 0, 0.5], ["As", "8d", 0.3405, 0.25, 0.125]], "relaxed_in": "r²SCAN+rVV10", "starting_structure": "a calculated one from the Alexandria database"}, "ground_state": {"method": "r²SCAN+rVV10", "program": "dft", "energy_above_hull_meV_per_atom": 43, "band_gap_eV": 0.29, "magnetic_order": "none"}, "notes_on_the_results": {"notes": ["With 1% less and more volume (steps of 0.01 in ln V), and the shape and atoms relaxed, the pressure changes by +0.43 and −0.41 GPa, which is a bulk modulus of 42.1 GPa. Each 1% of volume changes a by 0.16% and c by 0.68%.", "The r²SCAN+rVV10 gap changes by −20 meV when squeezed and by +20 meV when stretched, so dE/d ln V is 1.98 eV and dE/dP is −47.1 meV per GPa.", "The least direct gap changes by −52 meV when squeezed and by +51 meV when stretched, so its dE/d ln V is 5.16 eV and its dE/dP is −122.5 meV per GPa.", "The remaining notes are on the crystal's structure and ground state.", "In r²SCAN+rVV10, a gap as narrow as this crystal's is often half the real one, or less."]}, "run_times": {"this_property": ["r²SCAN+rVV10 relaxation in a fixed cell, 5 runs (8 atoms, 192 k-points): from 9 s (1 step) to 19 s (3 steps) on 16 vCPUs, summing to 67 s.", "r²SCAN+rVV10 single point with band energies, 3 runs (8 atoms, 5×5×5 k-mesh, bands at 60 k-points): 35 to 40 s each on 4 vCPUs (Intel Xeon), summing to 1.8 min.", "Together these used 25 vCPU-minutes."]}}